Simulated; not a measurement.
{"step": "RhCl(CO)2* + BH2* → Rh(CO)2* + BH2Cl*", "face": "Rh(100)", "about": "Part of a network of reactions for the thermal atomic layer deposition of Rh on itself. The slab was cut from the crystal at rev-vdW-DF2's lattice (a = 3.811 Å), and is 7.6 Å thick, with its lowest 60% of atoms held. In rev-vdW-DF2 its surface energy is 14% above that of the lowest face that was tried, (111). In rev-vdW-DF2's tests of this slab with Cl, CO and an adatom, a finer k-mesh than the energies' moved an energy of adsorption by up to 0.01 eV (0.6%), a wider cell (where the site was the same) by 0.007 eV (0.4%), and more held layers by 0.02 eV (1.1%), where the percentages are of those energies' mean size.", "method": "Plane-wave PAW DFT in our DFT code. rev-vdW-DF2 made the structures and vibrations, from starts that learned potentials proposed, and r²SCAN+rVV10, optB88-vdW and RPBE are single points on those structures. optB88-vdW is close kin to rev-vdW-DF2, so their agreement shows little, and RPBE has no dispersion, so it binds large fragments too weakly. A star marks what is adsorbed. Each fragment is alone in its cell on a clean face, where a film that grows is crowded and rough. Energies are electronic, with no zero-point energy unless they say so. The slab is Rh80, with its lowest 48 atoms held, in a cell of 1.16 nm² by 25 Å, with a dipole correction. Its k-mesh is 2×2 shifted for structures and 3×3 for energies, which are extrapolated from a Gaussian smearing of 0.2 eV. Each energy had a search for lower electronic states. rev-vdW-DF2's also tested for a magnet, and the other methods have spin only where it found one. Wavenumbers are with the slab held still, so by the reduced mass the stretch of a bond to one of its atoms is too low, by up to about half where that atom is much the lighter. Reactants and products are each at their lowest found, and apart, from runs that aren't among those timed here. For a metal complex that any cycle doses, a whole silane, H2, O2, O3 and N2O, that is only among the forms in which it lands from the gas. Atoms count as bonded within 1.22 times the sum of their covalent radii plus 0.1 Å, and hollows of different stacking aren't told apart.", "search": "The learned potential PET-MAD began 36 scans and 80 guesses with the bonds half made, and refined the lowest. Another learned potential climbed from 32 copies of the lowest tops. DFT tried 2 of the lowest paths, and a lower one may exist. Moves between sites and conformers are taken to be faster than the step. One calculator jumped between all these structures, which is the likely cause of any warning on its trajectory's energy.", "known_errors": ["Against 15 barriers of small molecules on Ru, Rh, Ir and NiAl, derived from measurements (three are those of functionals that match molecular beams, one of them RPBE), the mean absolute error was 0.41 eV (46% of the mean size) in rev-vdW-DF2, 0.50 (55%) in r²SCAN+rVV10, 0.35 (39%) in optB88-vdW and 0.16 (18%) in RPBE. On average rev-vdW-DF2 put the 7 from the gas 0.56 eV (77%) too low, the 5 splittings on the surface 0.29 eV (31%) too low and the 3 recombinations 0.28 eV (22%) too high. In rev-vdW-DF2, 29 differences between them of over 0.2 eV (0.87 on average) were 58% off, and 86% had the right sign. So rev-vdW-DF2 missed our pass mark (0.2 eV and 25%, with differences under 50% off and 85% right in sign). RPBE met it. Trends between faces are barely tested. No measured case had a halogen, a precursor or a large ligand, or was on Mo or a silicide.", "In all 26 whole reactions that were checked against tabulated enthalpies (of metal halides, carbonyls and RuO₄), all four methods put the way from the gaseous precursor to the film too far uphill, by a mean 1.6 to 1.9 eV a molecule (47% to 57% of the mean size). Their spread doesn't show this error, and how it's shared among the steps is unknown.", "A random 162 steps were searched again on PET-MAD alone, about three times as hard and from another seed. In rev-vdW-DF2 its top was over 0.1 eV lower (about 14% of a typical barrier) in 24, and that much higher in 11. Only 10 of the lower ones were converged saddles that lead to the products, and those were at most 0.5 eV lower.", "As a test of the program alone, VASP made r²SCAN+rVV10 single points on the same structures for 1099 steps of smaller fragments without spin. Its barriers differed from our DFT code's by a mean 0.004 eV (0.6% of their mean size), and by at most 0.03."], "outcome": "On the lowest proposed path DFT couldn't converge this step's saddle, so the barrier is only an estimate, which may be too high or too low. The top is no stationary point: DFT relaxed it with its reacting coordinates held where PET-MAD's path was highest, and with springs on any other bond within the adsorbate that was about to part. ", "reaction_energy_eV": {"rev-vdW-DF2": 0.7, "r²SCAN+rVV10": 0.92, "optB88-vdW": 0.51, "RPBE": 0.6, "range": "0.41 eV, 60% of their mean size (0.41 eV without RPBE)", "signs": "agree"}, "in_rev-vdW-DF2": {"apart": {"RhCl(CO)2*": "Rh to 4 Rh; C to 1 Rh (×2); Cl to 1 Rh", "BH2*": "B to 5 Rh; H to 2 Rh (×2)", "Rh(CO)2*": "Rh to 4 Rh; C to 1 Rh (×2)", "BH2Cl*": "B to 2 Rh; H to 1 Rh; Cl to 2 Rh"}, "at_the_top": {"bonds_to_the_slab_Å": {"Rh1–Rh(s)": [2.66, 2.68, 2.72, 2.74], "C2–Rh(s)": [1.95], "C4–Rh(s)": [1.94], "Cl6–Rh(s)": [2.38], "B7–Rh(s)": [2.09, 2.1, 2.24, 2.31], "H8–Rh(s)": [1.84, 1.99], "H9–Rh(s)": [1.71]}, "own_bonds_Å": {"Rh1–C2": 2.01, "C2–O3": 1.18, "Rh1–C4": 2.03, "C4–O5": 1.18, "Cl6–B7": 2.19, "B7–H8": 1.38, "B7–H9": 1.39}, "bader_charge_e": -0.49, "bader_charges_e": {"Rh1": 0.22, "C2": 0.83, "O3": -1.07, "C4": 0.83, "O5": -1.07, "Cl6": -0.4, "B7": 0.7, "H8": -0.29, "H9": -0.23}, "work_function_eV": {"clean": 5.37, "with_it": 5.65}, "d_band_centre_of_the_bonded_atoms_when_clean_eV": -1.69, "largest_move_of_a_slab_atom_Å": 0.16, "wavenumbers_cm-1": "163i 30 53 69 72 82 137 153 189 194 238 319 337 347 351 367 375 405 461 512 619 900 1089 1468 1663 1797 1815"}}, "notes": ["Past the top further bonds part, to give Rh(CO)2* + BCl* + 2 H*, so the path doesn't end at the equation's products, and any backward rate follows only from detailed balance."], "run_times": ["a search for a fragment's poses with the learned potential PET-MAD (86 atoms): 1,811 s on 16 vCPUs (Intel Xeon).", "a search for a step's saddles with the learned potential PET-MAD (89 atoms): 3,721 s on 16 vCPUs (AMD EPYC).", "rev-vdW-DF2 search for a saddle and its ends in our DFT code, with the learned potential PET-MAD choosing the steps (89 atoms): 8,073 s on 16 vCPUs (Intel Xeon).", "rev-vdW-DF2 relaxation of a slab in our DFT code (80 atoms): 67 s on 16 vCPUs (Intel Xeon).", "rev-vdW-DF2 single point on a slab in our DFT code, with a search for lower electronic states, 3 runs (80 to 89 atoms): 36 to 509 s each on 16 vCPUs (AMD EPYC).", "r²SCAN+rVV10 single point on a slab in our DFT code, with a search for lower electronic states, 2 runs (80 to 89 atoms): 157 to 263 s each on 16 vCPUs (AMD EPYC).", "optB88-vdW single point on a slab in our DFT code, with a search for lower electronic states, 2 runs (80 to 89 atoms): 77 to 129 s each on 16 vCPUs (AMD EPYC, Intel Xeon).", "RPBE single point on a slab in our DFT code, with a search for lower electronic states, 2 runs (80 to 89 atoms): 87 to 153 s each on 16 vCPUs (Intel Xeon).", "searches for saddles and their ends with a learned potential, and not DFT (89 atoms): 34 s on one shared H100.", "rev-vdW-DF2 force constants of an adsorbate by finite differences in our DFT code, 2 runs (89 atoms): 809 to 1,475 s each on 16 vCPUs (AMD EPYC, Intel Xeon)."]}